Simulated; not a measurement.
{"step": "H in the O vacancy + H on a nearby anion → the vacancy + H₂, in a cell of charge +2", "site": "a vacancy of O", "place": "1.8 Å into the amorphous HfO₂ from interface 2, amorphous InGaZn₄O₇ over amorphous HfO₂", "stack": "amorphous HfO₂ on amorphous InGaZn₄O₇", "series": ["the reactions of one O vacancy (at O108, a vacancy of O) in a stack of amorphous HfO₂ on amorphous InGaZn₄O₇, by the reagent", "the step H in the O vacancy + H on a nearby anion → the vacancy + H₂, in a cell of charge +2, at the O vacancy of amorphous HfO₂ in a stack of amorphous HfO₂ on amorphous InGaZn₄O₇, by its depth at interface 2, amorphous InGaZn₄O₇ over amorphous HfO₂"], "model": "The clean cell has 263 atoms and is 11.0 × 11.0 Å in the plane. It repeats 14 Å of amorphous InGaZn₄O₇ and 12 Å of amorphous HfO₂, with no vacuum. The periodic stack has 14 Å of amorphous InGaZn₄O₇ and 12 Å of amorphous HfO₂, with two abrupt interfaces and no hydrogen. Both glasses were melted and quenched together, with walls to keep their cations from mixing, on the learned potential NEP89, and then annealed on the learned potential PET-MAD, while a restraint kept the layers from polarising along the normal. This one was chosen from 10 that r²SCAN relaxed, by their energies, gaps, built-in fields and odd coordinations. r²SCAN aged it by keeping whichever of 560 local disturbances lowered it, and relaxed its atoms and its period at a fixed area. It is one model of many possible local structures.", "method": "Plane-wave PAW DFT in our DFT code, with waves that fade out about a cutoff of 510 eV and end at 561, the one k-point (¼, ¼, ¼) and 0.01 eV of Gaussian smearing. A model of springs sketched routes for this step, with its possible partners and the sides from which they meet. A learned potential followed those, and proposed 4 routes. The meta-GGA r²SCAN took a single point at each one's top, and relaxed the ends of each, with all atoms free in a fixed lattice. It ran a climbing-image nudged elastic band of five inner images on 2 of them, and the one with about the lowest top is given, with a preference for the named bonds and for low ends. The screened hybrid HSE06 then relaxed that route's ends and band again. The values in the double range-separated hybrid HISS are single points on HSE06's structures. A charge's periodic images are removed by this study's own solution of Komsa and Pasquarello's model for layered dielectrics. A band edge is the bulk's in the same functional, lined up by the potential in its layer. Every functional's start, top and end were solved with a search for lower electronic states. This is one step at one site of one model, and another mechanism can be lower. The energies have no vibrations, tunnelling or temperature.", "known_errors": "Against 10 measured activation energies of H₂'s reaction with dangling bonds and of the H's loss, with zero-point terms, HSE06 was 0.35 eV off on average (16% of their size). That missed our marks, but beat predicting no change between like cases. The others' mean misses were: HISS 0.36 eV (17%), r²SCAN 0.39 eV (18%). At the Si and Ge of a channel, its barriers counted from H₂ in the gas were on average 0.33 eV too low (21%), and its energies to free an H atom 0.48 eV too high (18%). Some of the measured barriers count from H₂ dissolved in the oxide, which could move that first error by 0.1 eV (6%) either way. Those are all in Si, SiGe, SiC or SiO₂, and no other material's, passivant's or step's energy was checked. In 162 cases drawn at random, a wider search from another seed found a top over 0.1 eV lower in r²SCAN for 11, by up to 1.05 eV (65% of its barrier). In 124 cases, VASP's r²SCAN barrier on the same structures differed by 0.01 eV on average (0.9%).", "notes": ["In HSE06 O237 has left its own site at the end, and lies 0.5 Å from the vacancy's. So the vacancy has moved, and the energies that use the end include that move.", "In r²SCAN another route's end, with the products placed otherwise, lies 0.09 eV under this one's, so the barrier from there is that much higher.", "The two paths differ in whether Hf179–H264 changes, so some of the functionals' spread may come from that."], "conventions": "The reaction energy is the end's less the start's. Each is this route's own local minimum, with the reactants or the products side by side, and their lowest form can lie well under it. Atoms keep their numbers in the clean stack, but for added ones and the site's own H, which follow those, and z runs across the layers. Each near atom is given in one periodic image, so a bond may cross the cell's edge. An IAO charge is an atom's charge in our DFT code's intrinsic atomic orbitals. This thin cell's gap is wider than the bulk's, so it can hold a carrier on atoms that it would leave in a thick layer.", "bonds_in_HSE06": {"broken": ["Hf146–H264", "Hf178–O237", "Hf179–H264", "O255–H265"], "formed": ["Hf183–O237", "Hf183–H265", "H264–H265"]}, "barrier_eV": {"HSE06": 1.08, "HISS": 1.18, "r²SCAN": 0.98}, "reverse_barrier_eV": {"HSE06": 0.65, "HISS": 0.75, "r²SCAN": 0.64}, "reaction_energy_eV": {"HSE06": 0.43, "HISS": 0.43, "r²SCAN": 0.34}, "agreement_of_the_functionals": {"spread_of_the_barrier": "0.20 eV, or 19% of HSE06's barrier", "all_give_the_reaction_energy_one_sign": true}, "paths": {"HSE06": {"distance_along_it_angstrom": [0.0, 1.26, 2.63, 3.76, 4.85, 5.86, 7.07], "uncorrected_energy_eV": [0.0, 0.54, 0.76, 1.08, 0.63, 0.49, 0.43], "lengths_angstrom": {"Hf146–H264": [2.23, 2.16, 2.1, 2.36, 2.59, 2.66, 2.8], "Hf178–O237": [2.44, 2.46, 2.62, 3.02, 3.41, 3.73, 3.83], "Hf179–H264": [2.47, 2.56, 3.0, 3.29, 3.73, 4.06, 4.55], "Hf183–O237": [3.79, 3.78, 3.58, 3.12, 2.67, 2.28, 2.19], "Hf183–H264": [2.01, 1.98, 1.95, 2.11, 2.36, 2.26, 2.14], "Hf183–H265": [4.77, 4.16, 3.26, 2.69, 2.42, 2.21, 2.12], "O242–H265": [2.23, 1.22, 0.98, 1.32, 2.18, 2.73, 3.66], "O255–H265": [0.96, 1.19, 2.23, 2.64, 2.69, 2.86, 3.44], "H264–H265": [3.35, 2.56, 1.6, 0.92, 0.75, 0.75, 0.75]}}, "r²SCAN": {"distance_along_it_angstrom": [0.0, 1.21, 2.46, 3.58, 4.78, 5.82, 7.06], "uncorrected_energy_eV": [0.0, 0.48, 0.77, 0.99, 0.53, 0.41, 0.35], "lengths_angstrom": {"Hf146–H264": [2.21, 2.15, 2.1, 2.33, 2.64, 2.67, 2.82], "Hf178–O237": [2.44, 2.49, 2.62, 2.95, 3.38, 3.71, 3.82], "Hf179–H264": [2.49, 2.59, 2.96, 3.26, 3.74, 4.05, 4.57], "Hf183–O237": [3.79, 3.76, 3.59, 3.2, 2.7, 2.29, 2.2], "Hf183–H264": [2.01, 1.98, 1.95, 2.11, 2.38, 2.26, 2.14], "Hf183–H265": [4.76, 4.15, 3.33, 2.72, 2.45, 2.22, 2.12], "O242–H265": [2.23, 1.28, 0.98, 1.3, 2.2, 2.71, 3.65], "O255–H265": [0.96, 1.15, 2.16, 2.63, 2.66, 2.84, 3.43], "H264–H265": [3.34, 2.55, 1.69, 0.93, 0.75, 0.75, 0.75]}}}, "hydrogen's_vibrations_in_r²SCAN": {"moving_atoms_with_all_others_held": ["H264", "H265"], "harmonic_modes_per_cm": {"start": [395, 783, 836, 965, 1361, 3671], "top": ["368i", 804, 889, 1249, 1390, 2000], "end": [332, 390, 728, 995, 1110, 4184]}, "zero_point_energy_to_add_eV": {"barrier": {"H": -0.104, "D": -0.074}, "reverse_barrier": {"H": -0.087, "D": -0.062}, "reaction_energy": {"H": -0.017, "D": -0.012}}}, "rates": {"about": "Estimates as (kT/h) exp(−barrier/kT), with any zero-point term above, and with no entropy or tunnelling. They are for atoms that already lie as at that end, so the supply of a reactant isn't in them. A barrier under 0.15 eV has none, nor has a path with no top between its ends, or an end that is held or that lies over a dip. The isotope ratio is from the harmonic partition functions of the modes above. An error of 0.1 eV is a factor of 18 at 125 °C, and of 6 at 400 °C.", "forward at 125 °C": {"log10_per_second": {"HSE06": 0.6, "HISS": -0.7, "r²SCAN": 1.8}, "spread_in_decades": 2.5, "rate_over_that_with_D_for_every_moving_H": 3.0}, "forward at 400 °C": {"log10_per_second": {"HSE06": 5.8, "HISS": 5.1, "r²SCAN": 6.6}, "spread_in_decades": 1.5, "rate_over_that_with_D_for_every_moving_H": 2.2}, "reverse at 125 °C": {"log10_per_second": {"HSE06": 5.8, "HISS": 4.5, "r²SCAN": 5.9}, "spread_in_decades": 1.4, "rate_over_that_with_D_for_every_moving_H": 3.0}, "reverse at 400 °C": {"log10_per_second": {"HSE06": 8.9, "HISS": 8.2, "r²SCAN": 9.0}, "spread_in_decades": 0.8, "rate_over_that_with_D_for_every_moving_H": 2.3}}, "electrons_in_HSE06": {"gap of amorphous InGaZn₄O₇, eV": 2.47, "start": {"iao_charges": {"H264": -0.34, "H265": 0.39, "Hf183": 1.46, "Hf146": 1.53, "Hf179": 1.5, "O242": -0.91}, "localised orbitals over the valence edge of amorphous InGaZn₄O₇": [{"eV": 5.22, "spin": "both", "filling": 0.0, "largest_shares": {"Hf183": 0.07, "Hf146": 0.07, "Hf144": 0.07, "Hf152": 0.06}}]}, "top": {"iao_charges": {"H264": -0.21, "H265": 0.23, "Hf183": 1.49, "Hf146": 1.53, "Hf179": 1.52, "O242": -0.87}}, "end": {"iao_charges": {"H264": 0.07, "H265": 0.04, "Hf183": 1.47, "Hf146": 1.57, "Hf179": 1.5, "O242": -0.89}}}, "ends_in_HSE06": {"start": [{"atom": "H264", "bonds_angstrom": {"Hf183": 2.014, "Hf146": 2.234, "Hf179": 2.47}, "bond_angles_degrees": [106.1, 110.8, 123.0]}, {"atom": "H265", "bonds_angstrom": {"O255": 0.959}}, {"atom": "Hf183", "bonds_angstrom": {"O120": 1.962, "H264": 2.014, "O244": 2.065, "O133": 2.091, "O186": 2.122, "O257": 2.246}}, {"atom": "Hf146", "bonds_angstrom": {"O211": 2.046, "O72": 2.09, "O133": 2.105, "O135": 2.156, "H264": 2.234, "O237": 2.314, "O212": 2.322, "O224": 2.518}}, {"atom": "Hf179", "bonds_angstrom": {"O209": 2.0, "O242": 2.037, "O253": 2.062, "O229": 2.085, "O237": 2.163, "H264": 2.47, "O198": 2.515}}, {"atom": "O242", "bonds_angstrom": {"Hf179": 2.037, "Zn45": 2.084, "In17": 2.249, "Hf147": 2.268}, "bond_angles_degrees": [86.9, 89.9, 95.7, 104.3, 125.9, 157.5]}], "end": [{"atom": "H264", "bonds_angstrom": {"H265": 0.755}}, {"atom": "H265", "bonds_angstrom": {"H264": 0.755, "Hf183": 2.118}, "bond_angles_degrees": [81.3]}, {"atom": "Hf183", "bonds_angstrom": {"O120": 1.977, "O244": 2.075, "H265": 2.118, "O186": 2.132, "O133": 2.139, "O237": 2.186, "O257": 2.375}}, {"atom": "Hf146", "bonds_angstrom": {"O211": 2.028, "O72": 2.063, "O135": 2.117, "O133": 2.137, "O237": 2.165, "O212": 2.333, "O224": 2.418}}, {"atom": "Hf179", "bonds_angstrom": {"O209": 2.009, "O229": 2.028, "O253": 2.032, "O242": 2.038, "O237": 2.266, "O198": 2.28}}, {"atom": "O242", "bonds_angstrom": {"Hf179": 2.038, "Zn45": 2.049, "Hf147": 2.186, "In17": 2.241}, "bond_angles_degrees": [87.4, 90.0, 94.1, 109.4, 121.6, 153.9]}]}, "near_atoms_in_HSE06_angstrom": {"start": {"H265": [-0.73, 2.09, 0.77], "H264": [0.11, -0.93, -0.41], "O242": [1.32, 1.2, 0.66], "O237": [1.75, -0.95, -2.08], "Zn45": [0.7, 0.07, 2.3], "O257": [-0.72, -1.23, 2.06], "O255": [-0.92, 2.33, -0.14], "Hf179": [2.48, -0.26, -0.17], "Hf183": [-0.62, -2.65, 0.33], "Hf146": [-0.51, -0.86, -2.56], "O224": [0.39, 1.49, -2.4], "O211": [-2.11, 0.19, -1.83], "Hf147": [1.21, 2.8, -0.95], "O133": [-1.52, -2.4, -1.55], "O263": [-3.08, 0.64, 0.9], "Hf151": [-2.83, 1.77, -0.81], "O198": [2.5, -0.67, 2.32], "O253": [2.65, -2.31, -0.08], "O229": [2.92, 1.22, -1.56], "O249": [0.4, 1.87, 3.17], "In18": [-2.47, -0.23, 2.78], "O202": [2.99, 3.17, 0.24], "O244": [0.51, -3.62, 1.76], "O186": [0.54, -3.96, -0.88], "In17": [2.02, 2.82, 2.05], "Hf178": [2.12, 0.99, -3.52], "O120": [-2.23, -3.76, 0.53], "O72": [0.46, -0.39, -4.35], "O209": [4.31, 0.35, 0.36], "O99": [0.56, 4.37, 0.35], "O212": [0.54, -2.77, -3.35], "O197": [-3.66, -1.77, 2.08], "O214": [-4.27, -1.79, -0.93], "O135": [-2.02, -1.21, -4.05]}, "top, those over 0.1 Å from the start": {"H265": [0.0, 0.0, 0.0], "H264": [-0.67, -0.57, -0.26], "O242": [1.01, 0.74, 0.41], "O237": [1.31, -1.14, -1.66], "O255": [-0.99, 2.44, -0.18], "Hf179": [2.61, -0.4, -0.06], "Hf146": [-0.57, -0.79, -2.61], "Hf147": [0.93, 2.67, -0.81], "O253": [2.59, -2.45, 0.01], "O229": [3.14, 0.8, -1.65], "O202": [2.76, 2.75, 0.28], "In17": [2.04, 2.94, 2.15], "Hf178": [2.13, 1.12, -3.48], "O209": [4.37, 0.38, 0.54]}, "end, those over 0.1 Å from the start": {"H265": [-1.75, -0.91, 0.46], "H264": [-1.98, -1.11, -0.23], "O242": [1.27, 1.14, 0.74], "O237": [0.71, -1.27, -0.95], "Zn45": [0.68, 0.11, 2.41], "O255": [-0.95, 2.36, -0.24], "Hf179": [2.5, -0.34, 0.08], "Hf183": [-0.54, -2.63, 0.21], "Hf146": [-0.58, -0.83, -2.64], "O224": [0.34, 1.39, -2.43], "Hf147": [1.0, 2.62, -0.84], "O133": [-1.48, -2.53, -1.71], "O263": [-3.16, 0.74, 0.99], "Hf151": [-2.74, 1.8, -0.74], "O253": [2.81, -2.34, -0.13], "O229": [2.86, 0.77, -1.58], "O249": [0.45, 1.88, 3.27], "O202": [2.92, 3.03, 0.15], "O186": [0.52, -4.12, -0.89], "Hf178": [2.12, 1.18, -3.54], "O209": [4.33, 0.37, 0.51], "O212": [0.77, -2.62, -3.3]}}, "other_routes_in_r²SCAN": ["Its top lies 0.17 eV over the given one's."], "run_times": ["r²SCAN relaxation in our DFT code (263 atoms): 108 s on 16 vCPUs (AMD EPYC).", "r²SCAN single point with a search for lower states in our DFT code, 4 runs (263 to 264 atoms): 172 to 288 s each on 32 vCPUs (AMD EPYC, Intel Xeon).", "sketches of the reaction's routes from a model of springs: 3 s on 2 vCPUs (Intel Xeon).", "searches for saddles and their ends with a learned potential, and not DFT (264 atoms): 48 s on one shared H100.", "r²SCAN single point in our DFT code, 4 runs (264 atoms): 63 to 105 s each on 16 vCPUs (AMD EPYC, Intel Xeon).", "r²SCAN relaxation of a reaction's end in our DFT code, 8 runs (264 atoms): 151 to 418 s each on 16 vCPUs (AMD EPYC, Intel Xeon).", "r²SCAN elastic band in our DFT code, 2 runs (264 atoms): 976 to 1,078 s each on 32 vCPUs (AMD EPYC).", "HSE06 relaxation in our DFT code (263 atoms): 42 s on one H200.", "HSE06 single point with a search for lower states in our DFT code (263 atoms): 1,211 s on 32 vCPUs (AMD EPYC).", "HSE06 relaxation of a reaction's end in our DFT code (264 atoms): 491 s on 32 vCPUs (Intel Xeon).", "HSE06 relaxation of a reaction's end in our DFT code (264 atoms): 19 s on one H200.", "HSE06 elastic band in our DFT code (264 atoms): 189 s on one H200.", "HSE06 single point with a search for lower states in our DFT code, 3 runs (264 atoms): 58 to 62 s each on one H200.", "HISS single point with a search for lower states in our DFT code, 3 runs (264 atoms): 76 to 102 s each on one H200.", "HISS single point with a search for lower states in our DFT code (263 atoms): 1,617 s on 32 vCPUs (AMD EPYC).", "r²SCAN displacements of hydrogen in our DFT code, 3 runs (264 atoms): 415 to 578 s each on 16 vCPUs (AMD EPYC)."]}